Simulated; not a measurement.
{"formula": "C18H12ClCu2N4O2", "space_group": "Ama2", "property": "band gap", "method": {"name": "HSE06, without phonons or spin–orbit coupling", "program": "dft", "known_error": "In our tests on nine magnetic oxides of copper, HSE06's gap was always wider than the measured one, by 1.4 eV on average."}, "notes": ["The least direct gap is taken within one spin.", "Excitations within a partly filled d shell can absorb light far below this gap.", "Coordinates of k are in the reciprocal axes of the conventional cell.", "The remaining notes are on the crystal's structure and ground state.", "r²SCAN binds monovalent Cu in oxides too weakly against divalent Cu and the metal, by about 0.1 eV for each Cu atom in our test against measurement. So it makes Cu₂O unstable against CuO and Cu, though the real one is stable. r²SCAN binds monovalent Cu in halides too weakly against divalent Cu and the metal, by 0.3 to 0.5 eV for each Cu atom in our tests against measurement. So it makes the real CuCl, CuBr and CuI unstable, and halides with less Cu too stable.", "r²SCAN+rVV10 can choose the wrong magnetic order, or give one to a crystal that really has none."], "caution": "The crystal's structure or ground state is in some doubt; see the notes after the results.", "values": {"band_gap_eV": 2.73, "gap_type": "between opposite spins", "valence_top_at": "zone-boundary point k = (0, 0, 1)", "conduction_bottom_at": "Γ", "least_direct_gap_eV": 2.81, "least_direct_gap_at": "Γ", "sizes_of_the_largest_moments_within_atomic_spheres_μB": {"Cu": 0.75}}, "structure": {"cell": {"a": 13.205, "b": 10.076, "c": 11.764}, "sites": [["Cu", "4a", 0, 0, -0.002], ["Cu", "4b", 0.25, 0.0781, 0.3025], ["C", "8c", 0.011, 0.3082, 0.9889], ["C", "8c", 0.0315, 0.225, 0.5934], ["C", "8c", 0.0523, 0.1474, 0.4031], ["C", "8c", 0.1354, 0.2161, 0.6083], ["C", "8c", 0.145, 0.4428, 0.2942], ["C", "8c", 0.1941, 0.0363, 0.0848], ["C", "8c", 0.1945, 0.1767, 0.5164], ["C", "8c", 0.1964, 0.4776, 0.3938], ["C", "8c", 0.1972, 0.4104, 0.1965], ["O", "8c", 0.1501, 0.062, 0.1791], ["N", "8c", 0.1423, 0.0078, 0.9914], ["N", "8c", 0.1524, 0.141, 0.4165], ["H", "8c", 0.0167, 0.2406, 0.1619], ["H", "8c", 0.0233, 0.1168, 0.3209], ["H", "8c", 0.0628, 0.4404, 0.2963], ["H", "8c", 0.0916, 0.3016, 0.9716], ["H", "8c", 0.1573, 0.3861, 0.1191], ["H", "8c", 0.17, 0.2433, 0.6888], ["Cl", "4b", 0.25, 0.3402, 0.8668]], "relaxed_in": "r²SCAN+rVV10", "starting_structure": "a measured one from the Crystallography Open Database"}, "ground_state": {"method": "r²SCAN+rVV10", "program": "dft", "energy_above_hull_meV_per_atom": 223, "band_gap_eV": 1.41, "magnetic_order": "ferromagnetic", "kind_of_order_is_decided_in_this_method": false}, "notes_on_the_results": {"notes": ["The valence top is in the minority spin, and the conduction bottom in the other.", "The remaining notes are on the crystal's structure and ground state.", "Its volume ends 6% smaller than in the measured structure from which it began. The calculation leaves out thermal and zero-point expansion.", "The magnetic order is undecided, since the lowest states are too close to rank with confidence."]}, "run_times": {"this_property": ["HSE06 single point with band energies (78 atoms, 8 k-points, bands at 5 k-points, spin-polarised): 1.8 min on 32 vCPUs (AMD EPYC)."]}}